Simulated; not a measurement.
{"formula": "FeInF5", "space_group": "Immm", "property": "magnetic ordering temperature, exchange couplings and magnons", "method": {"name": "r²SCAN+U (U = 2.5 eV on Fe) fit to collinear orders' energies, with a classical Monte Carlo", "program": "The DFT code and UppASD 6.0.2", "known_error": "On oxides and fluorides with a U it was mostly too low, and came within a quarter of the measured ordering temperature for 7 of 9 in our first test but only 1 of 11 in a second, where it gave 0.1 to 2 times the measured one, and it was far too high for a ferromagnetic iodide."}, "notes": ["The couplings are from the energies of collinear orders, with the relaxed crystal held. 20 runs were made, in cells of up to 28 atoms. The k-meshes have 24 to 54 points.", "The magnons are from linear spin-wave theory without anisotropy.", "The Curie–Weiss temperature is much rougher than an ordering temperature, and can have the wrong sign where couplings compete.", "A coupling's neighbours are the number of such pairs that an atom of its first site has, on average.", "With the same couplings, quantum spins S would have mean-field and Curie–Weiss temperatures (S + 1)/S times as large as these classical ones.", "With a U the couplings and magnons may still be too strong. Classical spins order too low, which can hide that in the temperature.", "The remaining notes are on the crystal's structure and ground state.", "In our tests on five chlorides and bromides, the gap in r²SCAN with a U was up to 1.5 eV too narrow. We have tested no fluoride, whose gap may be several eV too narrow.", "r²SCAN+U can choose the wrong magnetic order, or give one to a crystal that really has none."], "structure": {"cell": {"a": 4.01, "b": 6.6, "c": 7.988}, "sites": [["Fe", "2a", 0, 0, 0], ["In", "2c", 0.5, 0.5, 0], ["F", "2d", 0.5, 0, 0.5], ["F", "4h", 0, 0.3127, 0.5], ["F", "4i", 0, 0, 0.2383]], "relaxed_in": "r²SCAN+U (U = 2.5 eV on Fe)", "starting_structure": "a calculated one from the Alexandria database"}, "values": {"neel_temperature_K": 1.6, "mean_field_temperature_K": 9.0, "curie_weiss_temperature_K": -12, "model_keeps_the_order": true, "magnon_bandwidth_meV": 1.4, "fastest_magnon_speed_km_per_s": 0.77, "slowest_magnon_speed_km_per_s": 0.1, "mean_spins_with_what_they_induce_μB": {"Fe": 4.0}, "chief_couplings": [{"pair": "Fe–Fe", "distance_Å": 4.01, "neighbours": 2, "spins": "opposed", "J_meV": -1.14}, {"pair": "Fe–Fe", "distance_Å": 5.56, "neighbours": 8, "spins": "half opposed", "J_meV": -0.11}, {"pair": "Fe–Fe", "distance_Å": 6.6, "neighbours": 2, "spins": "opposed", "J_meV": -0.02}, {"pair": "Fe–Fe", "distance_Å": 7.94, "neighbours": 8, "spins": "half opposed", "J_meV": 0.0}, {"pair": "Fe–Fe", "distance_Å": 7.99, "neighbours": 2, "spins": "parallel", "J_meV": 0.01}, {"pair": "Fe–Fe", "distance_Å": 8.02, "neighbours": 2, "spins": "parallel", "J_meV": 0.0}]}, "ground_state": {"method": "r²SCAN+U", "program": "dft", "energy_above_hull_meV_per_atom": 88, "magnetic_order": "antiferromagnetic"}, "notes_on_the_results": {"notes": ["They are fitted to E = −Σ J e·e over pairs of unit vectors, so a positive J favours parallel spins. There are 7 couplings, out to 8.0 Å, which take in those of longer bonds. Of the couplings, 1 is too small to tell from none, and taken as none. The fit misses the energies by 0.00 meV per spin, where those energies span 2.8 meV per spin.", "All of one atom's couplings add up to: Fe +2.32 meV. In such a sum each counts as positive where it favours this order. In the model, parallel spins lie 2.8 meV per spin above this order, with the structure held.", "In the model this order is stable against every small turn, so no spiral, canting or other order lies lower."]}, "run_times": {"this_property": ["r²SCAN+U single point, 14 runs (spin-polarised): from 10 s (14 atoms, 45 k-points) to 41 s (28 atoms, 24 k-points) on 4 vCPUs (AMD EPYC), summing to 5.0 min.", "r²SCAN+U single point, 6 runs (28 atoms, spin-polarised): from 9 s (24 k-points) to 12 s (30 k-points) on 16 vCPUs (AMD EPYC), summing to 67 s.", "UppASD, classical Heisenberg Monte Carlo temperature scan with the model's ground state and spin waves (2 spins and 24 couplings per cell, supercells of some thousands of spins): 36 s on 16 vCPUs (AMD EPYC).", "Together these used 48 vCPU-minutes."]}}